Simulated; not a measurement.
{"formula": "Y2GaS", "space_group": "Cmcm", "property": "relaxed structure and formation energy", "method": {"name": "r²SCAN", "program": "dft", "known_error": "On compounds other than oxides and halides in our tests, it missed measured formation enthalpies by 0.06 eV per atom and volumes by 1.6% on average. Its competing phases and elements may have used any of our builds. Put on one zero, their energies agreed within 0.13 meV per atom in nine of ten, but about one magnetic run in fifty ended in another state."}, "notes": ["A learned potential took the relaxation's first steps, and DFT finished it. No distortion of lower symmetry was looked for, except any that an order of spins or orbitals brings, so the crystal may be unstable against one.", "The hull is built from a list of measured and predicted phases of these elements, in the same method. Most of those were relaxed by a learned potential and then loosely by DFT, which in a few left the potential's cell as it was.", "In our tests the cohesive energies of 22 transition metals missed by 0.4 eV per atom on average, and a compound carries its elements' errors in proportion.", "The states at the Fermi level are averaged over about 0.1 eV.", "A label such as Y1 counts that element's sites, in the structure's order.", "The formation energy is relative to hcp Y (ferromagnetic in r²SCAN, unlike the real metal; the moments lower that metal by about 40 meV per Y atom), α-Ga and orthorhombic S₈.", "Our list of phases has no other structure of this formula, so none was compared."], "values": {"formation_energy_eV_per_atom": -1.537, "energy_above_hull_meV_per_atom": 4, "cohesive_energy_eV_per_atom": 5.05, "band_gap_eV": 0.0, "states_at_fermi_level_per_eV_per_atom": 0.39, "unenhanced_sommerfeld_coefficient_mJ_per_K2_per_mol_of_atoms": 0.91, "density_g_per_cm3": 5.16, "volume_Å3_per_atom": 22.48, "magnetic_order": "none", "dimensions_of_bonding": 3, "is_polar": false, "nearest_neighbours_Å": {"Ga–Ga": 2.61, "Y–S": 2.71}, "neighbours": {"Y1": "1 S at 2.71 Å, 6 Ga (4 at 2.94 and 2 at 3.12 Å) and 2 Y at 3.60 Å", "Y2": "5 S (1 at 2.73 and 4 at 2.88 Å) and 1 Ga at 3.15 Å", "Ga": "2 Ga at 2.61 Å (99° apart) and 7 Y (4 at 2.94, 2 at 3.12 and 1 at 3.15 Å)", "S": "6 Y (1 at 2.71, 1 at 2.73 and 4 at 2.88 Å) [SY₆ octahedron, angles 86 to 94°]"}, "lowest_mixture_of_other_formulas": [{"formula": "Y4GaS3", "space_group": "I4/mmm", "share_of_atoms": 0.667, "formation_energy_eV_per_atom": -1.93, "structure_is_from": "Alexandria"}, {"formula": "YGa", "space_group": "Cmcm", "share_of_atoms": 0.333, "formation_energy_eV_per_atom": -0.764, "structure_is_from": "the Materials Project"}], "energy_above_that_mixture_meV_per_atom": 4}, "structure": {"cell": {"a": 4.127, "b": 21.876, "c": 3.984}, "sites": [["Y", "4c", 0, 0.0685, 0.25], ["Y", "4c", 0, 0.3174, 0.25], ["Ga", "4c", 0, 0.4614, 0.25], ["S", "4c", 0, 0.1925, 0.25]], "relaxed_in": "r²SCAN", "before_relaxation": {"source": "a calculated one from the Alexandria database", "space_group": "Cmcm", "cell": {"a": 4.156, "b": 21.971, "c": 3.971}, "sites": [["Y", "4c", 0, 0.069, 0.25], ["Y", "4c", 0, 0.3168, 0.25], ["Ga", "4c", 0, 0.4602, 0.25], ["S", "4c", 0, 0.1925, 0.25]]}}, "notes_on_the_results": {"notes": ["Through its 1 S, Y1 shares corners with 5 Y (Y–S–Y 86 to 180°). Through its 5 S, Y2 shares edges with 8 Y, and corners with 9 Y (Y–S–Y 86 to 180°). That count leaves out Ga.", "The relaxed crystal is itself among the listed phases, one from Alexandria.", "No lower state came from starting with parallel spins."]}, "run_times": {"relaxation_and_ground_state": ["The learned potential PET-MAD, first guess at the structure, which DFT may not use (8 atoms): 12 s on 4 vCPUs (Intel Xeon).", "r²SCAN single point, 5 runs (8 atoms): from 8 s (243 k-points, light settings) to 26 s (243 k-points, spin-polarised, light settings) on 4 vCPUs (Intel Xeon), summing to 79 s.", "r²SCAN relaxation, 2 runs (8 atoms): 17 s (200 k-points, 5 steps) and 33 s (528 k-points, 4 steps) on 4 vCPUs (Intel Xeon).", "r²SCAN single point with band energies (8 atoms, 240 k-points, bands at 212 k-points): 12 s on 16 vCPUs (AMD EPYC).", "Together these used 13 vCPU-minutes."]}}